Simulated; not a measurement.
{"material": "amorphous SiO₂/largely crystalline HfO₂ with an oxide layer of 50% Ta and 50% W, at 3.6×10¹⁴ cations/cm²", "family": "thinner and thicker dipole layers between amorphous silica and largely crystalline hafnia", "design": {"dopant": "W", "codopant": "Ta", "share": 50, "cations": 4}, "added_cations_1e14_per_cm2": {"Ta": 1.81, "W": 1.81}, "method": "Learned potentials made this structure. NEP89 quenched the two films, and PET-MAD relaxed them, and then, with every mass set to 25 u, melted the middle of the stack at 5000 K, held it at 3200 K for 4.5 ps, cooled it to 1400 K in 9 ps and then to 100 K, and relaxed it. r²SCAN at 500 eV (PAW, Γ point, dipole correction) then relaxed it for up to 12 steps, towards 0.12 eV/Å. Atoms tagged 0 stayed where the potentials put them, and those tagged 2 moved as one body. The undoped stacks' and crystalline oxides' values were calculated beforehand in the DFT code, with the same PAW files. A threshold shift is the vacuum step of a blank, which is the same stack with a layer of HfO₂, less this stack's. The blank's layer has as many cations as this one. What HSE06 adds to the blank is taken from a blank with eight. No cell was tested for whether bonds still join the silica to the hafnia.", "check_against_measurements": "At this dose the method failed its check. With La, Al and Y, mean shifts from the blank were 0.165 V off, where predicting no shift gives 0.166, though the three came out in the measured order. From the stack with no layer, which wasn't the check's zero, they were 0.05 V off. The measured values were interpolated or scaled from other doses, and the other elements and quantities are unchecked at this one. Measured with Ta alone, in other stacks: about +0.1 V from a cap of unknown dose (Sato et al., VLSI Symposium 2008). No measured shift was compared for W.", "limits": "There is no silicon channel, gate metal or fixed charge, and the layer was put at the interface by hand. The potentials have no explicit long-range electrostatics. PET-MAD's energies favour large dipoles more than r²SCAN's do, so it probably exaggerates differences between layers. The slab's free faces can set its gap. The melt's height is fixed by an assumed volume for each oxide, which the added thickness mostly repeats.", "note": "This is one small glass. Its step scatters from glass to glass by 0.6 to 1.2 V, depending on the layer, so only the mean of many is a prediction. A state's shares are as the DFT code divides it among the atoms, and another division would give other shares.", "zero_of_the_shifts": "The blank only adds HfO₂ to HfO₂, which should shift nothing, yet its vacuum step lies 0.21 ± 0.05 V from that of the stack with no layer, for an unknown cause. So the zero of these shifts is unsure by about that much, and those from the blank were mostly more negative than the measured ones. This layer's mean shift is negative from the blank and positive from the stack with no layer, so the calculation doesn't show which way it moves a threshold.", "threshold_shift_of_all_cells_V": {"mean": -0.165, "standard_error": 0.078, "cells": 126, "mean_from_the_stack_with_no_layer": 0.047}, "r2SCAN": {"vacuum_step_hafnia_less_silica_eV": -1.753, "slab_gap_eV": 3.406, "highest_filled_state_shares": {"O": 0.96, "Si": 0.0, "Hf": 0.04, "W": 0.0, "Ta": 0.0}, "lowest_empty_state_shares": {"O": 0.42, "Si": 0.01, "Hf": 0.07, "W": 0.49, "Ta": 0.01}, "threshold_shift_V": 0.14, "largest_force_left_eV_per_angstrom": 0.234, "dopants": {"Ta": {"effective_coordination_number": 4.5, "oxygen_bond_angstrom": 1.922, "share_of_its_oxygens_on_Si": 0.2, "share_of_its_oxygens_on_Hf": 0.7}, "W": {"effective_coordination_number": 4.11, "oxygen_bond_angstrom": 1.8, "share_of_its_oxygens_on_Si": 0.11, "share_of_its_oxygens_on_Hf": 0.78}}, "Si_O_Si_bridges": 44, "oxygens_on_one_Si": 8, "O_O_bonds": 0}, "structure_from_the_learned_potentials": {"cell_angstrom": [10.5, 10.5, 28.0], "elements": "O O O O O O Si O O O O Si O Si O O O O O O Si Si O O O Si O O Si Si O O Si O O O Si Si O O O Si O Si O Si O O O O O Si Si Si O O Si Si O Si O Si O Si O O O Si O O O Si O Hf Hf O O Hf O Hf Hf O O Hf O O Hf O O O O O Hf Hf Hf O O O O O O Hf O Hf O O O Hf O Hf O Hf Hf Hf O O Hf O O O O O O Hf O O O O O O O O Hf O O O Hf Hf O O Hf Hf O O W W O O Ta O O O O O Ta O O O O", "tags": "011100101001001010101011100101000010110010110100011001110010010011011101122211221122222221111111222122221222111221111121211112221121122121222111111111111111111", "positions_angstrom": [[5.513, 0.102, 5.326], [9.48, 0.507, 9.385], [10.5, 6.296, 12.131], [6.263, 7.397, 10.171], [1.048, 9.253, 6.09], [4.401, 6.578, 8.215], [4.385, 3.508, 9.464], [0.268, 1.223, 5.285], [5.388, 0.861, 12.331], [9.171, 1.807, 7.271], [7.974, 6.078, 5.157], [5.184, 1.987, 13.468], [6.774, 4.021, 6.136], [9.333, 6.546, 7.899], [7.708, 1.404, 11.17], [2.059, 8.61, 8.404], [8.213, 9.252, 11.084], [5.366, 3.629, 8.217], [9.544, 6.492, 9.502], [2.837, 3.448, 8.777], [5.018, 7.762, 9.177], [8.251, 4.642, 5.936], [4.434, 4.681, 10.604], [7.867, 6.825, 12.105], [5.813, 4.994, 19.327], [6.03, 10.327, 8.341], [4.247, 4.987, 6.173], [6.146, 10.467, 9.911], [10.263, 1.562, 8.424], [2.269, 8.863, 10.037], [8.074, 7.434, 7.344], [4.642, 2.486, 5.918], [9.298, 1.867, 5.651], [9.106, 3.44, 5.214], [10.18, 0.503, 11.757], [2.879, 0.58, 5.825], [6.097, 1.207, 10.934], [10.219, 5.622, 10.717], [4.71, 0.629, 7.8], [7.489, 8.835, 5.23], [1.529, 0.882, 13.263], [4.408, 0.924, 6.21], [1.226, 8.124, 10.99], [1.27, 0.904, 11.605], [7.22, 0.104, 7.287], [5.036, 4.634, 12.128], [5.75, 8.758, 8.103], [9.016, 5.047, 7.325], [2.831, 7.26, 6.269], [1.643, 2.416, 11.094], [2.121, 10.448, 10.599], [1.318, 0.357, 6.206], [1.547, 7.996, 6.996], [1.521, 3.439, 9.808], [4.533, 5.898, 12.975], [1.12, 4.934, 10.239], [7.268, 7.373, 5.911], [4.265, 6.544, 6.593], [6.002, 8.594, 12.492], [5.257, 3.793, 6.604], [1.049, 0.831, 7.743], [8.086, 5.24, 12.347], [5.643, 7.14, 5.95], [7.098, 10.354, 5.675], [5.101, 2.278, 10.259], [3.857, 8.421, 10.113], [0.276, 7.023, 7.279], [8.847, 0.25, 10.853], [9.031, 4.575, 11.204], [0.2, 2.95, 9.038], [8.124, 0.929, 5.013], [7.086, 8.073, 11.413], [2.127, 10.05, 19.357], [0.477, 1.956, 22.556], [0.478, 7.211, 22.554], [5.73, 3.109, 22.978], [3.475, 7.544, 15.518], [1.689, 3.311, 17.879], [9.231, 8.36, 22.979], [9.228, 9.796, 21.45], [0.357, 0.352, 18.796], [1.654, 1.79, 15.894], [2.222, 8.358, 22.98], [7.477, 7.212, 22.559], [7.477, 0.707, 20.97], [3.977, 0.706, 20.968], [2.228, 4.545, 21.458], [5.728, 8.36, 22.987], [9.228, 5.918, 22.928], [3.759, 8.489, 18.31], [0.182, 2.21, 18.354], [7.199, 10.149, 14.719], [4.598, 7.704, 13.625], [0.965, 7.717, 13.043], [7.502, 1.439, 15.762], [8.825, 3.011, 15.956], [7.481, 3.433, 21.163], [3.978, 5.958, 20.972], [0.481, 5.949, 20.975], [9.403, 8.25, 13.963], [0.479, 3.424, 21.165], [3.977, 7.209, 22.559], [5.725, 0.669, 22.924], [2.226, 9.794, 21.449], [6.519, 7.367, 14.788], [0.477, 8.673, 21.156], [2.23, 5.916, 22.929], [5.729, 4.549, 21.453], [3.013, 3.775, 16.217], [0.219, 6.136, 18.873], [4.074, 1.422, 14.518], [5.727, 9.797, 21.455], [9.231, 4.547, 21.456], [7.597, 9.173, 18.457], [5.819, 9.912, 19.329], [9.321, 4.733, 19.274], [2.458, 8.795, 16.74], [9.084, 7.279, 18.878], [2.226, 3.106, 22.986], [6.403, 7.415, 18.493], [3.978, 3.432, 21.168], [8.687, 5.023, 13.907], [3.838, 5.805, 17.481], [4.553, 6.671, 18.951], [1.254, 6.253, 14.481], [9.226, 0.666, 22.923], [3.978, 8.68, 21.17], [0.477, 0.7, 20.971], [6.582, 2.272, 14.194], [4.477, 3.315, 12.877], [7.476, 5.959, 20.975], [8.322, 8.448, 16.599], [4.012, 0.043, 18.823], [9.228, 3.108, 22.983], [5.726, 5.918, 22.927], [5.682, 2.171, 16.661], [7.478, 1.963, 22.552], [2.381, 5.82, 16.027], [7.477, 8.68, 21.168], [2.226, 0.664, 22.921], [3.976, 1.959, 22.554], [7.6, 5.783, 18.809], [1.856, 4.724, 19.239], [3.219, 2.004, 18.26], [0.854, 0.474, 14.967], [7.881, 8.507, 14.887], [9.627, 0.73, 14.968], [1.402, 9.229, 14.812], [3.904, 2.006, 16.297], [8.142, 5.537, 16.78], [6.65, 4.519, 12.186], [2.898, 8.23, 12.958], [9.246, 9.885, 19.348], [0.479, 4.8, 16.803], [9.298, 4.716, 15.667], [3.704, 0.037, 16.778], [7.554, 0.3, 17.368], [0.826, 10.133, 16.972], [1.411, 7.142, 17.403]]}, "structure_after_r2SCAN": {"cell_angstrom": [10.5, 10.5, 28.0], "elements": "O O O O O O Si O O O O Si O Si O O O O O O Si Si O O O Si O O Si Si O O Si O O O Si Si O O O Si O Si O Si O O O O O Si Si Si O O Si Si O Si O Si O Si O O O Si O O O Si O Hf Hf O O Hf O Hf Hf O O Hf O O Hf O O O O O Hf Hf Hf O O O O O O Hf O Hf O O O Hf O Hf O Hf Hf Hf O O Hf O O O O O O Hf O O O O O O O O Hf O O O Hf Hf O O Hf Hf O O W W O O Ta O O O O O Ta O O O O", "tags": "011100101001001010101011100101000010110010110100011001110010010011011101122211221122222221111111222122221222111221111121211112221121122121222111111111111111111", "positions_angstrom": [[5.513, 0.102, 5.326], [9.549, 0.441, 9.342], [10.752, 6.311, 12.073], [6.297, 7.394, 10.139], [1.048, 9.253, 6.09], [4.401, 6.578, 8.215], [4.391, 3.508, 9.47], [0.268, 1.223, 5.285], [5.63, 0.881, 12.319], [9.171, 1.807, 7.271], [7.974, 6.078, 5.157], [5.536, 2.017, 13.453], [6.774, 4.021, 6.136], [9.333, 6.546, 7.899], [7.818, 1.468, 11.038], [2.059, 8.61, 8.404], [8.283, 9.296, 11.062], [5.366, 3.629, 8.217], [9.566, 6.528, 9.506], [2.837, 3.448, 8.777], [5.029, 7.761, 9.169], [8.251, 4.642, 5.936], [4.456, 4.67, 10.634], [7.978, 6.894, 12.028], [6.296, 5.294, 19.268], [6.03, 10.327, 8.341], [4.247, 4.987, 6.173], [6.185, 10.468, 9.903], [10.263, 1.562, 8.424], [2.315, 8.98, 9.989], [8.074, 7.434, 7.344], [4.642, 2.486, 5.918], [9.298, 1.867, 5.651], [9.106, 3.44, 5.214], [10.278, 0.578, 11.718], [2.879, 0.58, 5.825], [6.202, 1.244, 10.874], [10.309, 5.657, 10.679], [4.71, 0.629, 7.8], [7.489, 8.835, 5.23], [1.767, 0.884, 13.146], [4.408, 0.924, 6.21], [1.224, 8.41, 11.036], [1.368, 0.974, 11.542], [7.22, 0.104, 7.287], [5.172, 4.624, 12.112], [5.75, 8.758, 8.103], [9.016, 5.047, 7.325], [2.831, 7.26, 6.269], [1.692, 2.513, 11.099], [2.225, 10.584, 10.468], [1.318, 0.357, 6.206], [1.547, 7.996, 6.996], [1.53, 3.464, 9.777], [4.784, 5.868, 13.058], [1.172, 4.988, 10.115], [7.268, 7.373, 5.911], [4.265, 6.544, 6.593], [6.05, 8.642, 12.394], [5.257, 3.793, 6.604], [1.049, 0.831, 7.743], [8.177, 5.311, 12.323], [5.643, 7.14, 5.95], [7.098, 10.354, 5.675], [5.139, 2.282, 10.253], [3.87, 8.444, 10.104], [0.276, 7.023, 7.279], [8.938, 0.28, 10.822], [9.174, 4.622, 11.237], [0.185, 2.937, 9.074], [8.124, 0.929, 5.013], [7.15, 8.112, 11.342], [2.582, 10.314, 19.336], [0.948, 2.296, 22.532], [0.949, 7.551, 22.531], [6.201, 3.449, 22.954], [3.723, 7.664, 15.46], [2.238, 3.62, 17.982], [9.702, 8.701, 22.955], [9.699, 10.136, 21.427], [0.827, 0.625, 18.776], [2.106, 1.899, 15.732], [2.693, 8.699, 22.957], [7.948, 7.552, 22.536], [7.948, 1.047, 20.946], [4.448, 1.047, 20.944], [2.698, 4.885, 21.434], [6.199, 8.7, 22.963], [9.699, 6.258, 22.904], [4.196, 8.701, 18.277], [0.749, 2.482, 18.379], [7.548, 10.381, 14.669], [4.776, 7.705, 13.591], [1.03, 7.82, 12.952], [8.021, 1.772, 15.652], [9.415, 3.316, 15.743], [7.952, 3.773, 21.139], [4.448, 6.298, 20.949], [0.952, 6.29, 20.951], [9.608, 8.392, 13.871], [0.95, 3.764, 21.142], [4.448, 7.549, 22.535], [6.196, 1.009, 22.901], [2.697, 10.134, 21.426], [6.697, 7.649, 14.768], [0.948, 9.014, 21.132], [2.701, 6.256, 22.905], [6.2, 4.889, 21.43], [3.391, 3.96, 16.161], [0.669, 6.371, 18.832], [4.504, 1.416, 14.545], [6.198, 10.137, 21.431], [9.702, 4.887, 21.433], [8.042, 9.502, 18.394], [6.295, 10.223, 19.285], [9.743, 5.026, 19.285], [2.855, 9.009, 16.728], [9.554, 7.574, 18.848], [2.696, 3.446, 22.962], [6.832, 7.711, 18.43], [4.449, 3.772, 21.145], [8.774, 5.226, 13.866], [4.094, 6.002, 17.497], [5.0, 6.882, 18.893], [0.969, 6.109, 14.741], [9.697, 1.006, 22.899], [4.449, 9.02, 21.146], [0.948, 1.04, 20.947], [6.981, 2.38, 14.049], [4.712, 3.299, 12.898], [7.947, 6.299, 20.951], [8.638, 8.683, 16.546], [4.467, 0.276, 18.791], [9.699, 3.448, 22.959], [6.197, 6.258, 22.904], [6.119, 2.443, 16.508], [7.949, 2.303, 22.528], [2.671, 5.978, 16.041], [7.948, 9.021, 21.144], [2.697, 1.004, 22.898], [4.447, 2.299, 22.53], [8.091, 6.108, 18.714], [2.379, 5.028, 19.333], [3.755, 2.232, 18.218], [1.22, 0.59, 14.922], [8.124, 8.722, 14.857], [9.989, 0.86, 14.971], [1.731, 9.322, 14.806], [4.332, 2.205, 16.25], [8.77, 5.852, 16.718], [6.782, 4.558, 12.044], [2.975, 7.883, 12.936], [9.681, 10.216, 19.31], [0.998, 5.024, 17.055], [9.839, 5.094, 15.441], [4.135, 0.237, 16.777], [8.036, 0.604, 17.252], [1.259, 10.353, 16.956], [1.798, 7.422, 17.379]]}, "run_times": ["melt and quench of 2 cells with the learned potential PET-MAD, 64 runs (159 atoms): 2,509 to 5,052 s each on 4 vCPUs (AMD EPYC, Intel Xeon).", "r²SCAN relaxation, 128 runs (159 atoms): 104 to 680 s each on 16 vCPUs (AMD EPYC, Intel Xeon).", "HSE06 single point, 4 runs (159 atoms): 399 to 726 s each on 16 vCPUs (AMD EPYC)."]}